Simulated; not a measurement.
{"formula": "Y2Fe3Si5", "space_group": "P4/mnc", "property": "orbital make-up of the electronic states", "method": {"name": "r²SCAN, with Löwdin's projections of the states", "program": "our DFT code", "known_error": "In our tests on 61 crystals, our DFT code and VASP agreed within 0.05 eV on a centre and 1 point on a share nine times in ten, but another choice of orbitals often changes a share by 10 to 60% of itself, and typically moves a centre by 0.1 eV, or by 0.3 for an early metal's d and 0.7 for a metal's p."}, "notes": ["Our DFT code projects the states on free atoms' orbitals, made orthogonal by Löwdin's method, and our own script averages over energy, so counts and shares are approximate.", "A shell's centre is the mean energy of the middle 80% of its filled states, over all its element's atoms, and its marks are the means around their 10% and 90% points. Its count includes its share of the bonds, so a formally empty shell has one too.", "Energies are from the Fermi level, and states are counted down to −12 eV, or −17 for Y 4d and Si 3p. A shell may have gaps between its marks, so its centre is a mean and needn't be a level. Weight in a distant band can pull a mark far out, and the centre too.", "Densities of states are of both spins, and are converged to about 5%, except beside narrow peaks and in dips. Those at the Fermi level are averaged over about 0.1 eV, so beside a steep edge they take in its tail.", "The rest of the states lies in shells that aren't named, such as most elements' outer s, or in no orbital, as between the atoms. Most metals' empty p shells aren't projected on, so their neighbours' counts and shares take in part of that weight.", "The d shell of Y is wide enough to take in part of the neighbours' states, so its weight in the filled states and at the Fermi level can be too high.", "The remaining notes are on the crystal's structure and ground state.", "r²SCAN puts the magnetic metals Cr, Fe and Co too low in energy beside many of their compounds, so one that has been made can seem unstable, most of all where that element is among its competing phases.", "r²SCAN can give a metal moments that are too large, or that the real one lacks, and can choose the wrong order."], "values": {"filled_shells": {"Y 4d": {"electrons_per_atom": 2.4, "centre_eV": -3.07, "lower_mark_eV": -8.0, "upper_mark_eV": -0.7}, "Fe 3d": {"electrons_per_atom": 7.1, "centre_eV": -1.92, "lower_mark_eV": -4.1, "upper_mark_eV": -0.6}, "Si 3p": {"electrons_per_atom": 2.8, "centre_eV": -4.0, "lower_mark_eV": -8.3, "upper_mark_eV": -1.4}}, "states_at_the_fermi_level_per_eV_per_atom": 0.26, "mean_states_per_eV_per_atom_in_ranges_from_the_fermi_level": {"−1.5 to 0 eV": 0.81, "−0.3 to 0 eV": 0.3, "0 to 0.3 eV": 0.32, "0 to 1.5 eV": 0.46}, "shares_at_the_fermi_level_percent": {"Fe 3d": 59, "Si 3p": 18, "Y 4d": 17, "the rest": 7}, "states_at_the_fermi_level_per_eV_per_atom_of_its_element": {"Y 4d": 0.22, "Fe 3d": 0.51, "Si 3p": 0.095}}, "structure": {"cell": {"a": 10.304, "c": 5.504}, "sites": [["Y", "8h", 0.0689, 0.2371, 0], ["Fe", "4d", 0, 0.5, 0.25], ["Fe", "8h", 0.3539, 0.6241, 0], ["Si", "4e", 0, 0, 0.2756], ["Si", "8g", 0.1777, 0.6777, 0.25], ["Si", "8h", 0.1785, 0.4802, 0]], "relaxed_in": "r²SCAN", "starting_structure": "a calculated one from the Materials Project"}, "ground_state": {"method": "r²SCAN", "program": "our DFT code", "energy_above_hull_meV_per_atom": 6, "magnetic_order": "antiferromagnetic"}, "notes_on_the_results": {"notes": ["Within 1.5 eV of the Fermi level the density of states, per eV and atom and averaged over about 0.1 eV, is highest (1.22) at −1.30 eV. Within 1.5 eV of the Fermi level it is lowest (0.26) at the Fermi level."]}, "run_times": {"this_property": ["Our DFT code, r²SCAN single point with density of states (80 atoms, 63 k-points, 300-point k-mesh for the density of states, spin-polarised): 17 min on 16 vCPUs (AMD EPYC)."]}}